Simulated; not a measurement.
{"formula": "Ag2CrO5", "space_group": "C2/c", "property": "altermagnetism and spin splitting", "method": {"name": "r²SCAN", "program": "dft", "known_error": "Its classing of a given order agreed with a second analysis for all 137 antiferromagnets in our tests, and r²SCAN overstated the largest splitting by 40% in the one metal that we set against photoemission (Yang et al., arXiv:2405.12575)."}, "notes": ["These values belong to the calculated collinear order, which may well not be the real one, and another order would have others.", "The remaining notes are on the crystal's structure and ground state.", "Where the moments lie on non-metals, the gap in r²SCAN can be far narrower than a hybrid functional's.", "r²SCAN can choose the wrong magnetic order, or give one to a crystal that really has none."], "values": {"is_altermagnet": true, "largest_spin_moment_within_a_sphere_μB": 0.34, "wave_type": "d", "mean_splitting_in_the_top_1_eV_of_filled_states_eV": 0.049, "mean_splitting_in_the_bottom_1_eV_of_empty_states_eV": 0.041, "largest_splitting_in_those_filled_states_eV": 0.25, "is_clearly_below_other_sorts_of_order": null, "best_other_order_less_best_altermagnet_meV_per_magnetic_atom": 6.6}, "structure": {"cell": {"a": 13.859, "b": 7.403, "c": 10.122, "beta": 120.09}, "sites": [["Ag", "8f", 0.0359, 0.2225, 0.4854], ["Ag", "8f", 0.1374, 0.0742, 0.8319], ["Cr", "8f", 0.17, 0.4455, 0.3025], ["O", "8f", 0.009, 0.0521, 0.8808], ["O", "8f", 0.0713, 0.4529, 0.6514], ["O", "8f", 0.1181, 0.274, 0.35], ["O", "8f", 0.226, 0.411, 0.9456], ["O", "8f", 0.2328, 0.1357, 0.7307]], "relaxed_in": "r²SCAN", "starting_structure": "a calculated one from the Alexandria database"}, "ground_state": {"method": "r²SCAN", "program": "dft", "energy_above_hull_meV_per_atom": 82, "magnetic_order": "antiferromagnetic"}, "notes_on_the_results": {"notes": ["In the calculated order, spins are parallel out to 4.27 Å, and opposed in all of the Ag1–Ag1 pairs at 4.35 Å and in none at 5.81 Å. An element's sites are numbered as they come in the structure. The real crystal's pattern can be another.", "It is an altermagnet, of d-wave type. No translation or inversion takes one spin's atoms to the other's, but a twofold rotation does. So the two spins' bands are split, with a sign that changes across two surfaces through Γ. Of the orders that were searched, the best that isn't an altermagnet lies 6.6 meV per magnetic atom higher. That compares the best order of each sort on the structure and k-points of the search's rougher runs, and so leaves out what each gains by relaxing. An order that alternates from cell to cell is no altermagnet. For each of the 5 distinct ways to double the cell, the one that is most like this order was also run, with no atom moved from this order's own relaxed structure. The lowest of those, which alternates across the (100) planes, lies 7.2 meV per magnetic atom higher. The energy that is given for the best other order counts the lowest of the doubled cells too.", "The splittings leave out spin–orbit coupling, and are between each band and the same band of the other spin at its k-point. A mean splitting is over a mesh of 251 k-points that is skewed to keep off the planes where symmetry allows no splitting. The largest splitting found in the top 1 eV of the filled states is 0.25 eV, between −0.73 and −0.48 eV from the valence top, at the zone-boundary point k = (0.5, 0.5, 0). Bands are paired in order of energy, which understates a splitting where they cross. Here k is in the reciprocal axes of the conventional cell."]}, "run_times": {"this_property": ["r²SCAN single point with band energies (32 atoms, 100 k-points, bands at 125 k-points, spin-polarised): 80 s on 16 vCPUs (AMD EPYC).", "r²SCAN single point, 6 runs (spin-polarised): from 27 s to 2.6 min (both of those: 64 atoms, 32 k-points) on 16 vCPUs, summing to 6.1 min.", "Together these used 2.0 vCPU-hours."]}}